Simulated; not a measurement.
{"formula": "Mg2GeSe4", "space_group": "Pnma", "property": "the band gap in LAK, TASK, mTASK or HLE17, semilocal stand-ins for a hybrid", "method": {"name": "a meta-GGA made for gaps, starting from the crystal as relaxed in r²SCAN", "program": "VASP 6.6.1", "settings": {"functional": "mTASK"}, "run_in": "mTASK", "in_general": "Each meta-GGA is self-consistent on the ground state's structure and magnetic order, without spin–orbit coupling. Against measured gaps, our mean signed errors for s–p semiconductors and for insulators over 4.5 eV were: TASK +0.1 and −0.5 eV, mTASK +0.4 and +0.5, LAK −0.2 and −2.4, HLE17 −0.3 and −1.7, and r²SCAN −0.6 and −2.5. All were low for oxides with empty d shells, and TASK averaged −0.7 in oxides and fluorides. VASP gives the levels, and our own scripts find the band edges. Any check in GPAW calls Libxc through a wrapper of our own for LAK and HLE17, and makes some of its PAW files afresh."}, "values": {"band_gap_in_mTASK_in_eV": 2.71, "excess_of_the_least_direct_gap_over_the_band_gap_in_mTASK_in_eV": 0.13}, "structure": {"cell": {"a": 13.503, "b": 7.856, "c": 6.341}, "sites": [["Mg", "4a", 0, 0, 0], ["Mg", "4c", 0.2312, 0.25, 0.4968], ["Ge", "4c", 0.4116, 0.25, 0.9108], ["Se", "4c", 0.0709, 0.25, 0.748], ["Se", "4c", 0.4073, 0.25, 0.2787], ["Se", "8d", 0.168, 0.5157, 0.2458]], "relaxed_in": "r²SCAN", "starting_structure": "a calculated one from the Materials Project"}, "notes_on_the_results": {"notes": ["Band gap in mTASK, by VASP, on the structure that r²SCAN gave: 2.71 eV, indirect, from Γ to a point near k = (0, 0, 0.35). The least direct gap is 2.85 eV, at a point near k = (0, 0, 0.3). Here k is in the reciprocal axes of the conventional cell.", "Band gap in r²SCAN itself, by our DFT code in the ground state: 1.87 eV, indirect, from Γ to a point near k = (0, 0, 0.33)."]}, "run_times": {"this_calculation": ["VASP, mTASK ground state and band-edge search (28 atoms, 18 k-points): 27 min on 16 vCPUs (AMD EPYC)."]}}